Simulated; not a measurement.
{"formula": "Pb5Ti5O14", "space_group": "P1", "property": "point defect", "of": {"defect": "O vacancy", "site": ["O", "1a", 0.7962, 0.8851, 0.5879]}, "method": {"name": "DD-RSH-CAM supercell at one k-point, with the atoms held where r²SCAN left them after a search in PBEsol, and corrected for its size", "program": "VASP 6.6.1, with our DFT code for the band gap and the permittivities, and pydefect 0.10.1 for the correction", "known_error": "Seven anion vacancies' levels were 0.2 eV from measured ones on average."}, "notes": ["Charges from +4 to −2 were calculated, in a supercell of 72 atoms whose images lie 9.8 Å apart. There, at one mean-value k-point, away from Γ, VASP relaxed 22 defect structures with PBEsol, and then, with r²SCAN, the best at each charge that the defect held. A relaxation stops, often at its first step in the second functional, once it is predicted to gain under 4 meV more in the first or 8 meV in the second, and that gain is counted. One that runs out of steps may have up to 50 meV left. The size correction (after Kumagai and Oba) uses a static permittivity of 18 to 66 by axis. Of three sites it is on the one that is lowest at a charge of 0, by 0.19 and 0.19 eV in PBEsol. Its other charges were started only there, and on another site its levels may differ. Of the 14 sites that O has, only three were calculated."], "caution": "Some of these results are doubtful; see the notes after them.", "structure": {"cell": {"a": 6.003, "b": 7.093, "c": 8.505, "alpha": 77.42, "beta": 72.6, "gamma": 82.58}, "sites": [["Pb", "1a", 0, 0, 0], ["Pb", "1a", 0.1799, 0.8269, 0.6375], ["Pb", "1a", 0.4112, 0.6271, 0.2199], ["Pb", "1a", 0.6113, 0.429, 0.8156], ["Pb", "1a", 0.8039, 0.2216, 0.4088], ["Ti", "1a", 0.0509, 0.5223, 0.0145], ["Ti", "1a", 0.226, 0.3504, 0.602], ["Ti", "1a", 0.4351, 0.1352, 0.2098], ["Ti", "1a", 0.6155, 0.9598, 0.7982], ["Ti", "1a", 0.8335, 0.7419, 0.4054], ["O", "1a", -0.0089, 0.2037, 0.6751], ["O", "1a", -0.0026, 0.6831, 0.1817], ["O", "1a", 0.0916, 0.5857, 0.4852], ["O", "1a", 0.1903, 0.4918, 0.7851], ["O", "1a", 0.2039, 0.9879, 0.285], ["O", "1a", 0.3009, 0.3761, 0.0868], ["O", "1a", 0.3989, 0.2881, 0.3832], ["O", "1a", 0.4219, 0.7766, 0.8882], ["O", "1a", 0.4803, 0.1863, 0.6861], ["O", "1a", 0.6016, 0.0802, 0.9836], ["O", "1a", 0.6103, 0.5847, 0.4809], ["O", "1a", 0.6917, 0.9776, 0.2868], ["O", "1a", 0.7962, 0.8851, 0.5879], ["O", "1a", 0.7973, 0.3976, 0.0805]], "relaxed_in": "r²SCAN", "starting_structure": "a calculated one from the Alexandria database"}, "values": {"host_band_gap_eV": 1.86, "stable_charges": null, "transition_levels": [{"charges": "+4/+2", "above_valence_band_eV": 0.62, "below_conduction_band_eV": 1.24}, {"charges": "+2/0", "above_valence_band_eV": null, "below_conduction_band_eV": null}]}, "ground_state": {"method": "r²SCAN", "program": "our DFT code", "energy_above_hull_meV_per_atom": 104, "magnetic_order": "none"}, "notes_on_the_results": {"notes": ["VASP then ran DD-RSH-CAM on four of the defect's structures and on the perfect cell, with the atoms held. Those are the states that were stable in r²SCAN or might become so, and the hybrid hasn't tested any other charge. The valence-band top is the perfect cell's highest level, moved by r²SCAN's step from its k-point to the true top, and the gap of 1.9 eV is DD-RSH-CAM's by our DFT code. These values leave out spin–orbit coupling, which widens the ground state's gap by 0.06 eV. DD-RSH-CAM's share of exact exchange falls from 100% at short range to 14% at long range, which is the inverse of the crystal's electronic permittivity, and is half way between at 0.4 Å. Where a band edge is made of d levels whose shell isn't full, DD-RSH-CAM's gap can be far too wide: by 1 to 3 eV in the monoxides from MnO to NiO (Liu et al., 2020, J. Phys.: Condens. Matter 32, 015502). In our tests it is 0.7 eV too wide in TiO₂, whose shell is empty, and in LiCoO₂, whose cobalt has no moment, it is 6.5 eV where HSE06 gives 4.2.", "As the Fermi level rises through the gap, the defect's charge seems to go from +4 to +2, then 0. (+4/+2) lies 0.62 eV above the valence-band top and 1.24 eV below the conduction-band bottom. It takes more than one electron at once (negative U), and there the charge +3 lies 0.20 eV higher. (+2/0) isn't settled: at a charge of +1, its electron might trap itself in so polar a crystal, and no distortion that would trap it was calculated. Whatever that state's energy, the charges +2 and 0 cross 0.78 eV above the valence-band top and 1.09 eV below the conduction-band bottom. The charge of 0 may not be stable at all, since the state at a charge of +1 may lie lower. No negative state was found to be stable in the gap.", "Counting from the valence-band top, the study from r²SCAN's energies, in HSE06's gap of 1.4 eV, has (+4/+2) at 0.40 eV; (+2/0) unsettled at 0.56 eV. That puts (+4/+2) 0.98 eV below HSE06's conduction-band bottom.", "At a charge of 0, its 2 nearest Ti (at first 1.94 to 1.98 Å away) move about 0.1 Å outwards. At a charge of +2, its 2 nearest Ti (at first 1.94 to 1.98 Å away) move about 0.2 Å outwards. At a charge of +4, its 2 nearest Ti (at first 1.94 to 1.98 Å away) move about 0.2 Å outwards.", "At a charge of 0, DD-RSH-CAM leaves a force of 0.7 eV/Å, net of any in the perfect cell, on an atom, so that state might gain up to some tenths of an eV by relaxing.", "The remaining notes are on the crystal's structure and ground state.", "At its size, the gap in r²SCAN is typically 20 to 40% too narrow, by our tests, and can be under half the real one."]}, "run_times": {"this_property": ["Our DFT code, r²SCAN DFPT permittivity and Born charges with their ground state (24 atoms, 75 k-points, further k-points of its own for the field's response): 85 s on 16 vCPUs (AMD EPYC).", "Our DFT code, RPA@r²SCAN dielectric matrix at one q-point with its ground state (24 atoms, 2 k-points, 1,403 empty bands, 150 eV screening cutoff): 44 s on 16 vCPUs (AMD EPYC).", "Our DFT code, DD-RSH-CAM single point (24 atoms, 48 k-points): 5.4 min on 32 vCPUs (AMD EPYC).", "Our DFT code, DD-RSH-CAM's screened stand-in single point with band energies (24 atoms, 48 k-points, bands at 6 k-points): 8.8 min on 32 vCPUs (AMD EPYC).", "Our DFT code, r²SCAN single point (24 atoms, 32 k-points): 29 s on 4 vCPUs (AMD EPYC).", "Our DFT code, r²SCAN single point (24 atoms, 120 k-points): 26 s on 16 vCPUs (AMD EPYC).", "Our DFT code, HSE06 single point with band energies (24 atoms, 48 k-points, bands at 6 k-points): 5.8 min on 32 vCPUs (AMD EPYC).", "Our DFT code, r²SCAN single point with band energies (24 atoms, 60 k-points, bands at 4 k-points): 18 s on 16 vCPUs (AMD EPYC).", "Our DFT code, r²SCAN DFPT Γ-point phonons, permittivity and Born charges with their ground state (24 atoms, 75 k-points, further k-points of its own for the field's response): 4.3 min on 16 vCPUs (AMD EPYC).", "pydefect, finite-size charge corrections, 24 runs: 2 to 3 s each on 4 vCPUs (Intel Xeon), summing to 53 s.", "Its runs, timed or not, include those on the perfect crystal, and the semilocal search for the defect's structures."]}}